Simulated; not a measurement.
{"formula": "LaV3O9", "space_group": "P2_1/m", "property": "band gap", "method": {"name": "HSE06, without phonons or spin–orbit coupling, but for the values that name the coupling", "program": "dft", "known_error": "In our tests on 35 oxides of early transition metals to which it gave over 4 eV, HSE06's gap was always wider than the measured one, mostly an edge of absorption, by 1.0 eV on average."}, "notes": ["Coordinates of k are in the reciprocal axes of the conventional cell."], "values": {"band_gap_eV": 4.2, "gap_type": "indirect, but nearly direct", "valence_top_at": "zone-boundary point k = (0, 0, 0.5)", "conduction_bottom_at": "zone-boundary point k = (0.5, 0, 0)", "least_direct_gap_eV": 4.22, "least_direct_gap_at": "zone-boundary point k = (0.5, 0, 0)", "band_gap_with_spin_orbit_eV": 4.2}, "structure": {"cell": {"a": 4.973, "b": 9.49, "c": 7.44, "beta": 100.25}, "sites": [["La", "2e", 0.0787, 0.25, 0.0011], ["V", "2e", 0.7359, 0.25, 0.3488], ["V", "4f", 0.4439, 0.5725, 0.3011], ["O", "2e", 0.0656, 0.25, 0.3534], ["O", "2e", 0.6143, 0.25, 0.125], ["O", "2e", 0.7168, 0.25, 0.723], ["O", "4f", 0.2225, 0.009, 0.1443], ["O", "4f", 0.2821, 0.1097, 0.7816], ["O", "4f", 0.3881, 0.5925, 0.5598]], "relaxed_in": "r²SCAN", "starting_structure": "a calculated one from the Materials Project"}, "ground_state": {"method": "r²SCAN", "program": "dft", "energy_above_hull_meV_per_atom": 14, "band_gap_eV": 2.93, "magnetic_order": "none"}, "notes_on_the_results": {"notes": ["Spin–orbit coupling doesn't change the gap in r²SCAN on this structure, and so is taken not to change HSE06's."]}, "run_times": {"this_property": ["HSE06 single point with band energies (26 atoms, 24 k-points, bands at 2 k-points): 2.3 min on 16 vCPUs (Intel Xeon).", "r²SCAN+SOC single point with band energies (26 atoms, 24 k-points, with a search for the band edges): 17 min on 16 vCPUs (AMD EPYC).", "Together these used 5.2 vCPU-hours.", "Of these, the runs added for a study of the band edges with spin–orbit coupling used 4.6 vCPU-hours."]}}